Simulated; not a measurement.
{"formula": "Cu2Fe5(PO4)6", "space_group": "P-1", "property": "relaxed structure and formation energy", "method": {"name": "r²SCAN+U (U = 2.5 eV on Fe)", "program": "dft", "known_error": "On oxides and halides with a U in our tests, it missed measured formation enthalpies by 0.03 eV per atom and volumes by 1% on average. Its competing phases and elements may have used any of our builds. Put on one zero, their energies agreed within 0.13 meV per atom in nine of ten, but about one magnetic run in fifty ended in another state."}, "notes": ["A learned potential took the relaxation's first steps, and DFT finished it. No distortion of lower symmetry was looked for, except any that an order of spins or orbitals brings, so the crystal may be unstable against one.", "The hull is built from a list of measured and predicted phases of these elements, in the same method. Most of those were relaxed by a learned potential and then loosely by DFT, which in a few left the potential's cell as it was.", "The energies of the metals with a U, and of O₂, F₂ and Cl₂, each have a shift that is fitted to measured formation enthalpies.", "A label such as Fe1 counts that element's sites, in the structure's order.", "The formation energy is relative to fcc Cu, Fe's fitted energy, black P (measured enthalpies usually start from red P or else from white P, which lies higher) and O₂'s fitted energy.", "Our list of phases has no other structure of this formula, so none was compared.", "r²SCAN binds monovalent Cu in oxides too weakly against divalent Cu and the metal, by about 0.1 eV for each Cu atom in our test against measurement. So it makes Cu₂O unstable against CuO and Cu, though the real one is stable.", "Its gap is called direct or indirect in the zone of the magnetic cell, which is twice as large as the crystal's primitive cell and folds its bands.", "r²SCAN+U can choose the wrong magnetic order, or give one to a crystal that really has none."], "caution": "Some of these results are doubtful; see the notes after them.", "values": {"formation_energy_eV_per_atom": -2.104, "energy_above_hull_meV_per_atom": 0, "band_gap_eV": 0.57, "gap_is_direct": false, "least_direct_gap_eV": 0.6, "density_g_per_cm3": 3.96, "volume_Å3_per_atom": 11.05, "magnetic_order": "antiferromagnetic", "kind_of_order_is_decided_in_this_method": true, "net_moment_μB_per_formula_unit": 0.0, "dimensions_of_bonding": 3, "is_polar": false, "nearest_neighbours_Å": {"P–O": 1.5, "Fe–O": 1.86, "Cu–O": 1.92}, "neighbours": {"Cu": "5 O (4 at 1.92 to 2.02 and 1 at 2.28 Å)", "Fe1": "6 O (2 at 2.02, 2 at 2.23 and 2 at 2.29 Å) [FeO₆ octahedron, uneven bonds, angles 83 to 97°]", "Fe2 and Fe3": "6 O at 1.86 to 2.18 Å [FeO₆ octahedron, uneven bonds, angles 75 to 106°]", "P1, P2 and P3": "4 O at 1.50 to 1.57 Å", "O1, O4 and O12": "1 P at 1.55 to 1.57 Å, 1 Cu at 1.99 to 2.02 Å and 1 Fe at 2.00 to 2.12 Å", "O2, O6 and O9": "1 P at 1.55 to 1.56 Å and 2 Fe at 2.01 to 2.23 Å", "O3, O5, O7 and O11": "1 P at 1.50 to 1.53 Å and 1 Fe at 1.86 to 2.02 Å (P–O–Fe 146 to 157°)", "O8": "1 P at 1.55 Å, 1 Cu at 1.92 Å (P–O–Cu 127°) and 1 Fe at 2.29 Å", "O10": "1 P at 1.54 Å, 1 Fe at 2.00 Å (P–O–Fe 129°) and 1 Cu at 2.28 Å"}, "shortest_distances_of_other_pairs_Å": {"Cu–Fe": 3.16, "Fe–Fe": 3.16}, "lowest_mixture_of_other_formulas": [{"formula": "Cu3Fe4(PO4)6", "space_group": "P-1", "share_of_atoms": 0.667, "formation_energy_eV_per_atom": -2.043, "structure_is_from": "OQMD"}, {"formula": "Fe7(PO4)6", "space_group": "P-1", "share_of_atoms": 0.333, "formation_energy_eV_per_atom": -2.199, "structure_is_from": "the Materials Project"}], "energy_above_that_mixture_meV_per_atom": -9}, "measured": ["Measured: volume 10.98 Å³/atom (diffraction)."], "structure": {"cell": {"a": 6.272, "b": 7.966, "c": 9.339, "alpha": 105.63, "beta": 107.71, "gamma": 100.96}, "sites": [["Cu", "2i", 0.2561, 0.8056, 0.2671], ["Fe", "1a", 0, 0, 0], ["Fe", "2i", 0.0488, 0.7219, 0.5253], ["Fe", "2i", 0.3851, 0.4522, 0.1182], ["P", "2i", 0.0936, 0.5926, 0.8315], ["P", "2i", 0.2357, 0.1472, 0.7729], ["P", "2i", 0.4004, 0.2284, 0.3727], ["O", "2i", 0.0215, 0.1926, 0.669], ["O", "2i", 0.0679, 0.5501, 0.654], ["O", "2i", 0.1138, 0.7862, 0.9178], ["O", "2i", 0.1229, 0.5357, 0.1629], ["O", "2i", 0.2081, 0.9471, 0.7076], ["O", "2i", 0.2358, 0.1998, 0.946], ["O", "2i", 0.2482, 0.274, 0.4677], ["O", "2i", 0.2798, 0.0371, 0.2393], ["O", "2i", 0.3104, 0.5363, 0.9144], ["O", "2i", 0.3625, 0.759, 0.5062], ["O", "2i", 0.4394, 0.3637, 0.2871], ["O", "2i", 0.4663, 0.2603, 0.7731]], "relaxed_in": "r²SCAN+U (U = 2.5 eV on Fe)", "before_relaxation": {"source": "a calculated one from the Materials Project", "space_group": "P-1", "cell": {"a": 6.335, "b": 8.053, "c": 9.458, "alpha": 105.66, "beta": 107.45, "gamma": 101.1}, "sites": [["Cu", "2i", 0.2603, 0.8052, 0.2702], ["Fe", "1a", 0, 0, 0], ["Fe", "2i", 0.0494, 0.7214, 0.5264], ["Fe", "2i", 0.384, 0.4534, 0.1164], ["P", "2i", 0.094, 0.5933, 0.831], ["P", "2i", 0.2324, 0.1483, 0.7712], ["P", "2i", 0.3997, 0.2284, 0.37], ["O", "2i", 0.0201, 0.1936, 0.6672], ["O", "2i", 0.0694, 0.5492, 0.6543], ["O", "2i", 0.1136, 0.7865, 0.9146], ["O", "2i", 0.1221, 0.5343, 0.1626], ["O", "2i", 0.2063, 0.9494, 0.7051], ["O", "2i", 0.232, 0.2002, 0.9432], ["O", "2i", 0.2477, 0.2755, 0.4643], ["O", "2i", 0.2807, 0.0359, 0.2387], ["O", "2i", 0.3105, 0.5388, 0.9154], ["O", "2i", 0.3633, 0.7573, 0.5094], ["O", "2i", 0.4384, 0.3603, 0.2822], ["O", "2i", 0.4624, 0.2628, 0.7714]]}}, "notes_on_the_results": {"notes": ["Through its 5 O, Cu shares edges with 2 Fe, and corners with 1 Fe and 5 P. Through its 6 O, Fe1 shares corners with 2 Cu, 2 Fe (Fe–O–Fe 115°) and 6 P. Through its 6 O, Fe2 shares edges with 1 Cu and 1 Fe, and corners with 6 P. Through its 6 O, Fe3 shares edges with 1 Cu and 1 Fe, and corners with 1 Fe (Fe–O–Fe 115°) and 6 P. Through its 4 O, P1 shares corners with 1 Cu and 6 Fe. Through its 4 O, P2 shares corners with 2 Cu and 5 Fe. Through its 4 O, P3 shares corners with 2 Cu and 4 Fe.", "The relaxed crystal is itself among the listed phases, one from the Materials Project, and the Materials Project or the COD lists a sample in its space group.", "Occupations of the d shells' natural orbitals, out of 1 for each spin, with U = 2.5 eV on Fe: Fe1, majority 1.00 × 3, 0.99 × 2 and minority 0.95, 0.11, 0.06, 0.03 × 2; Fe2, majority 1.00 × 2, 0.99 × 3 and minority 0.23, 0.20, 0.12, 0.09, 0.08; Fe3, majority 1.00 × 3, 0.99 × 2 and minority 0.22, 0.21, 0.12, 0.11, 0.07.", "The electrons with a U may settle in several states, and this is the lowest that a search found in this cell.", "The crystal has moments on Cu, which has no U, and in our tests on such compounds the gap in r²SCAN+U was typically a third of HSE06's."]}, "run_times": {"relaxation_and_ground_state": ["The learned potential PET-OMat, first guess at the structure, which DFT may not use (37 atoms): 23 s on 4 vCPUs (AMD EPYC).", "r²SCAN+U single point, 89 runs: from 18 s (37 atoms, 60 k-points, light settings) to 2.6 min (74 atoms, 48 k-points, spin-polarised) on 16 vCPUs (AMD EPYC), summing to 73 min.", "r²SCAN+U search for the lowest filling of the orbitals (37 atoms, 8 k-points, spin-polarised, light settings): 4.7 min on 4 vCPUs (AMD EPYC).", "r²SCAN+U search for the lowest filling of the orbitals (74 atoms, 4 k-points, spin-polarised, light settings): 29 s on 16 vCPUs (AMD EPYC).", "r²SCAN+U relaxation, 3 runs (spin-polarised): from 73 s (37 atoms, 60 k-points, 7 steps) to 3.0 min (74 atoms, 24 k-points, 7 steps) on 16 vCPUs (AMD EPYC), summing to 6.9 min.", "r²SCAN+U single point (37 atoms, 36 k-points, spin-polarised): 5.9 min on 16 vCPUs (AMD EPYC).", "r²SCAN+U single point with band energies, 2 runs (74 atoms, 48 k-points, spin-polarised): 1.9 min (bands at 29 k-points) and 3.9 min (bands at 110 k-points) on 16 vCPUs (AMD EPYC).", "Together these used 25 vCPU-hours."]}}